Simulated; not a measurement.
{"material": "amorphous SiO₂/largely crystalline HfO₂ with an oxide layer of Ti, at 10.9×10¹⁴ cations/cm²", "family": "thinner and thicker dipole layers between amorphous silica and largely crystalline hafnia", "design": {"dopant": "Ti", "codopant": null, "share": 50, "cations": 12}, "added_cations_1e14_per_cm2": {"Ti": 10.88}, "method": "Learned potentials made this structure. NEP89 quenched the two films, and PET-MAD relaxed them, and then, with every mass set to 25 u, melted the middle of the stack at 5000 K, held it at 3200 K for 4.5 ps, cooled it to 1400 K in 9 ps and then to 100 K, and relaxed it. r²SCAN at 500 eV (PAW, Γ point, dipole correction) then relaxed it for up to 12 steps, towards 0.12 eV/Å. Atoms tagged 0 stayed where the potentials put them, and those tagged 2 moved as one body. The undoped stacks' and crystalline oxides' values were calculated beforehand in the DFT code, with the same PAW files. A threshold shift is the vacuum step of a blank, which is the same stack with a layer of HfO₂, less this stack's. The blank's layer has as many cations as this one. What HSE06 adds to the blank is taken from a blank with eight. No cell was tested for whether bonds still join the silica to the hafnia.", "check_against_measurements": "At this dose the method failed its check. With La, Al and Y, mean shifts from the blank were 0.37 V off, where predicting no shift gives 0.29, though the three came out in the measured order. From the stack with no layer, which wasn't the check's zero, they were 0.20 V off. The measured values were interpolated or scaled from other doses, and the other elements and quantities are unchecked at this one. Measured with Ti alone, in other stacks: about +0.25 V for 1 nm of its oxide (Maeng et al., Applied Physics Letters 96, 082905, 2010).", "limits": "There is no silicon channel, gate metal or fixed charge, and the layer was put at the interface by hand. The potentials have no explicit long-range electrostatics. PET-MAD's energies favour large dipoles more than r²SCAN's do, so it probably exaggerates differences between layers. The slab's free faces can set its gap. The melt's height is fixed by an assumed volume for each oxide, which the added thickness mostly repeats.", "note": "This is one small glass. Its step scatters from glass to glass by 0.6 to 1.2 V, depending on the layer, so only the mean of many is a prediction. A state's shares are as the DFT code divides it among the atoms, and another division would give other shares.", "zero_of_the_shifts": "The blank only adds HfO₂ to HfO₂, which should shift nothing, yet its vacuum step lies 0.41 ± 0.05 V from that of the stack with no layer, for an unknown cause. So the zero of these shifts is unsure by about that much, and those from the blank were mostly more negative than the measured ones. This layer's mean shift is negative from the blank and positive from the stack with no layer, so the calculation doesn't show which way it moves a threshold.", "threshold_shift_of_all_cells_V": {"mean": -0.198, "standard_error": 0.073, "cells": 126, "mean_from_the_stack_with_no_layer": 0.211}, "r2SCAN": {"vacuum_step_hafnia_less_silica_eV": -1.26, "slab_gap_eV": 3.068, "highest_filled_state_shares": {"O": 0.95, "Si": 0.0, "Hf": 0.05, "Ti": 0.0}, "lowest_empty_state_shares": {"O": 0.21, "Si": 0.01, "Hf": 0.02, "Ti": 0.77}, "threshold_shift_V": -0.6, "largest_force_left_eV_per_angstrom": 1.653, "dopants": {"Ti": {"effective_coordination_number": 4.36, "oxygen_bond_angstrom": 1.867, "share_of_its_oxygens_on_Si": 0.2, "share_of_its_oxygens_on_Hf": 0.65}}, "Si_O_Si_bridges": 44, "oxygens_on_one_Si": 8, "O_O_bonds": 0}, "structure_from_the_learned_potentials": {"cell_angstrom": [10.5, 10.5, 30.0], "elements": "O Si O O O O Si O O O Si O O Si O O Si Si Si O O Si O O O Si Si O Si O O O Si O O Si Si O O Si O Si O Si O O O O Si Si O O Si O O Si O O Si O O O O O O O Si O O O Si O O O Hf O O O O O Hf O O Hf O O Hf O O O Hf O O O Hf O O O Hf O Hf O O O O O O O O O O O Hf O O Hf Hf Hf O O Hf O O Hf Hf Hf Hf Hf Hf Hf O O O Hf Hf Hf O O O O O O Hf O Ti O O O O O Ti Ti O Ti O O Ti O O Ti O O Ti Ti Ti O Ti O O O O O O O O Ti O O Ti O", "tags": "010010001011001101110100101100110100100110001000000100100001011101101111112212221112112212212112212111222112122222112122222121222111111121111212111111111111111111111111111111111111", "positions_angstrom": [[7.891, 5.193, 6.337], [9.256, 1.294, 10.607], [6.822, 0.282, 8.067], [1.609, 0.13, 8.017], [1.913, 1.725, 10.256], [0.536, 1.276, 5.896], [8.693, 3.921, 7.001], [8.406, 7.182, 8.038], [0.961, 8.911, 11.742], [0.491, 7.145, 7.93], [8.457, 5.087, 9.927], [7.875, 1.744, 9.874], [2.058, 3.404, 5.387], [9.74, 7.282, 8.977], [9.721, 6.101, 10.049], [6.708, 8.529, 9.916], [4.563, 2.6, 8.276], [2.36, 8.2, 11.333], [2.03, 5.215, 11.405], [7.534, 9.139, 14.796], [5.439, 8.671, 7.77], [9.871, 8.954, 11.409], [3.94, 5.146, 5.248], [1.858, 6.798, 5.658], [2.499, 7.989, 9.716], [4.308, 0.776, 5.947], [5.695, 7.124, 13.678], [9.114, 8.011, 12.513], [6.03, 9.64, 8.92], [7.02, 7.79, 5.864], [5.832, 10.313, 12.539], [3.856, 1.34, 11.905], [7.302, 1.797, 8.333], [9.761, 8.624, 9.823], [4.41, 7.724, 5.502], [0.564, 7.515, 6.334], [6.116, 7.11, 10.487], [9.622, 7.086, 5.706], [4.414, 2.258, 5.198], [3.16, 2.462, 10.975], [9.143, 10.39, 11.425], [1.221, 1.483, 8.82], [6.127, 2.892, 8.373], [3.434, 6.524, 5.984], [4.967, 8.366, 14.479], [3.928, 3.719, 7.321], [5.436, 10.142, 5.59], [4.317, 1.161, 7.538], [8.194, 6.815, 6.458], [3.628, 3.622, 5.732], [8.135, 2.38, 7.049], [2.305, 5.419, 9.791], [0.884, 2.815, 6.316], [3.536, 6.479, 7.594], [10.189, 1.273, 9.275], [1.424, 10.497, 6.395], [8.848, 4.271, 8.562], [2.868, 0.084, 5.659], [5.616, 8.594, 6.153], [8.425, 4.227, 11.265], [0.703, 9.109, 6.077], [7.619, 1.226, 14.315], [2.892, 3.856, 11.74], [5.006, 10.401, 9.96], [10.112, 3.799, 6.228], [4.12, 2.83, 9.765], [3.24, 6.623, 9.176], [1.507, 2.741, 7.832], [5.96, 7.326, 12.091], [2.334, 7.86, 16.182], [4.561, 10.414, 11.536], [4.681, 6.671, 9.909], [6.866, 8.408, 20.442], [5.706, 5.619, 16.646], [10.099, 0.566, 23.272], [8.352, 9.95, 22.986], [3.117, 3.285, 20.686], [6.6, 9.628, 24.797], [8.35, 7.226, 22.793], [8.347, 1.976, 22.786], [9.537, 4.564, 18.241], [5.503, 3.419, 15.236], [8.34, 0.287, 19.103], [4.848, 8.48, 24.374], [10.164, 6.018, 21.177], [10.1, 0.996, 21.018], [1.348, 8.482, 24.378], [1.348, 4.703, 22.988], [9.755, 8.436, 20.222], [4.848, 9.95, 22.983], [8.348, 3.227, 24.372], [6.601, 6.049, 21.283], [8.349, 4.701, 22.986], [4.602, 3.336, 18.23], [8.381, 7.046, 20.73], [3.1, 1.935, 24.742], [3.103, 7.186, 24.75], [8.127, 5.849, 19.098], [6.599, 5.815, 23.277], [4.489, 8.944, 19.806], [10.367, 10.032, 19.288], [3.126, 6.374, 21.123], [4.846, 4.702, 22.987], [6.595, 7.187, 24.745], [6.598, 1.935, 24.74], [3.132, 0.64, 21.126], [1.746, 8.828, 19.806], [4.845, 7.227, 22.79], [9.39, 1.02, 16.544], [4.846, 1.976, 22.786], [10.095, 1.934, 24.745], [1.348, 9.951, 22.985], [3.098, 0.566, 23.271], [1.345, 7.229, 22.796], [3.578, 10.088, 17.408], [8.097, 1.839, 20.692], [8.35, 8.479, 24.376], [4.432, 1.49, 17.104], [3.097, 9.628, 24.798], [1.345, 1.978, 22.788], [4.847, 3.227, 24.372], [10.1, 9.626, 24.801], [10.096, 7.184, 24.754], [1.32, 6.863, 20.289], [10.098, 5.817, 23.28], [1.376, 2.351, 20.573], [1.347, 3.229, 24.374], [6.6, 0.564, 23.27], [3.097, 5.817, 23.279], [1.535, 6.181, 16.996], [6.521, 0.595, 21.038], [3.172, 5.047, 16.377], [8.143, 3.448, 16.743], [7.289, 4.684, 15.38], [4.813, 2.292, 20.672], [6.333, 9.874, 19.165], [6.598, 4.375, 24.8], [6.571, 3.144, 20.688], [4.673, 0.912, 19.135], [8.645, 2.81, 19.008], [2.618, 2.143, 16.476], [10.098, 4.374, 24.802], [5.017, 7.182, 20.716], [3.096, 4.375, 24.802], [8.777, 7.937, 14.302], [0.396, 3.723, 19.575], [3.545, 9.181, 11.833], [7.073, 5.907, 9.998], [9.812, 2.18, 11.841], [5.397, 6.161, 19.008], [8.085, 1.761, 17.531], [1.439, 3.099, 15.547], [0.581, 4.864, 12.05], [4.317, 5.082, 17.951], [2.52, 3.771, 14.276], [8.628, 4.244, 13.998], [9.377, 0.979, 14.733], [8.266, 5.972, 16.639], [9.992, 9.764, 14.474], [3.052, 10.164, 19.538], [2.716, 6.045, 18.604], [6.473, 0.954, 17.416], [3.612, 9.29, 15.666], [4.104, 4.471, 14.854], [6.922, 6.618, 17.761], [2.454, 6.695, 12.015], [6.318, 10.402, 14.276], [7.183, 6.659, 14.28], [1.509, 0.875, 19.147], [6.717, 8.407, 17.778], [10.294, 7.404, 15.337], [0.239, 6.322, 18.51], [4.856, 0.373, 15.343], [0.149, 2.287, 14.5], [2.191, 9.99, 14.954], [9.634, 3.856, 12.535], [4.753, 5.803, 13.845], [0.488, 4.398, 16.637], [0.726, 8.996, 15.744], [0.22, 9.387, 17.406]]}, "structure_after_r2SCAN": {"cell_angstrom": [10.5, 10.5, 30.0], "elements": "O Si O O O O Si O O O Si O O Si O O Si Si Si O O Si O O O Si Si O Si O O O Si O O Si Si O O Si O Si O Si O O O O Si Si O O Si O O Si O O Si O O O O O O O Si O O O Si O O O Hf O O O O O Hf O O Hf O O Hf O O O Hf O O O Hf O O O Hf O Hf O O O O O O O O O O O Hf O O Hf Hf Hf O O Hf O O Hf Hf Hf Hf Hf Hf Hf O O O Hf Hf Hf O O O O O O Hf O Ti O O O O O Ti Ti O Ti O O Ti O O Ti O O Ti Ti Ti O Ti O O O O O O O O Ti O O Ti O", "tags": "010010001011001101110100101100110100100110001000000100100001011101101111112212221112112212212112212111222112122222112122222121222111111121111212111111111111111111111111111111111111", "positions_angstrom": [[7.891, 5.193, 6.337], [9.252, 1.23, 10.616], [6.822, 0.282, 8.067], [1.609, 0.13, 8.017], [1.928, 1.732, 10.258], [0.536, 1.276, 5.896], [8.693, 3.921, 7.001], [8.406, 7.182, 8.038], [1.109, 8.979, 11.695], [0.491, 7.145, 7.93], [8.502, 5.065, 9.937], [7.883, 1.714, 9.879], [2.058, 3.404, 5.387], [9.74, 7.282, 8.977], [9.753, 6.086, 10.033], [6.787, 8.55, 9.867], [4.563, 2.6, 8.276], [2.478, 8.204, 11.328], [2.178, 5.207, 11.426], [7.983, 9.198, 14.673], [5.439, 8.671, 7.77], [10.002, 8.924, 11.434], [3.94, 5.146, 5.248], [1.858, 6.798, 5.658], [2.575, 7.981, 9.713], [4.308, 0.776, 5.947], [5.93, 7.156, 13.572], [9.414, 7.933, 12.572], [6.03, 9.64, 8.92], [7.02, 7.79, 5.864], [6.018, 10.354, 12.382], [3.904, 1.307, 11.906], [7.302, 1.797, 8.333], [9.83, 8.595, 9.852], [4.41, 7.724, 5.502], [0.564, 7.515, 6.334], [6.188, 7.127, 10.414], [9.622, 7.086, 5.706], [4.414, 2.258, 5.198], [3.197, 2.426, 10.984], [9.181, 10.322, 11.433], [1.221, 1.483, 8.82], [6.127, 2.892, 8.373], [3.434, 6.524, 5.984], [5.351, 8.438, 14.4], [3.928, 3.719, 7.321], [5.436, 10.142, 5.59], [4.317, 1.161, 7.538], [8.194, 6.815, 6.458], [3.628, 3.622, 5.732], [8.135, 2.38, 7.049], [2.437, 5.386, 9.816], [0.884, 2.815, 6.316], [3.536, 6.479, 7.594], [10.198, 1.269, 9.298], [1.424, 10.497, 6.395], [8.848, 4.271, 8.562], [2.868, 0.084, 5.659], [5.616, 8.594, 6.153], [8.523, 4.168, 11.252], [0.703, 9.109, 6.077], [8.052, 1.278, 13.976], [2.983, 3.812, 11.8], [4.989, 10.391, 9.924], [10.112, 3.799, 6.228], [4.132, 2.819, 9.768], [3.302, 6.618, 9.17], [1.507, 2.741, 7.832], [5.982, 7.376, 11.988], [2.908, 8.316, 16.195], [4.646, 10.406, 11.521], [4.768, 6.684, 9.826], [7.508, 8.817, 20.104], [6.27, 5.972, 16.516], [10.733, 0.942, 22.972], [8.986, 10.325, 22.685], [3.767, 3.71, 20.497], [7.234, 10.003, 24.496], [8.984, 7.602, 22.492], [8.981, 2.352, 22.485], [10.245, 4.922, 18.201], [5.926, 3.542, 15.323], [8.955, 0.649, 18.8], [5.482, 8.856, 24.074], [10.76, 6.374, 20.844], [10.746, 1.337, 20.753], [1.982, 8.858, 24.077], [1.982, 5.079, 22.687], [10.441, 8.826, 20.003], [5.482, 10.326, 22.682], [8.982, 3.603, 24.071], [7.235, 6.459, 20.976], [8.983, 5.077, 22.685], [5.035, 3.744, 18.035], [8.999, 7.443, 20.419], [3.734, 2.31, 24.441], [3.737, 7.562, 24.45], [8.735, 6.322, 18.703], [7.233, 6.191, 22.976], [5.106, 9.39, 19.503], [10.994, 10.437, 19.053], [3.76, 6.828, 20.826], [5.48, 5.078, 22.686], [7.229, 7.563, 24.444], [7.232, 2.311, 24.439], [3.76, 1.078, 20.808], [2.387, 9.239, 19.407], [5.479, 7.603, 22.49], [9.952, 1.678, 16.059], [5.48, 2.352, 22.485], [10.729, 2.309, 24.444], [1.982, 10.327, 22.684], [3.732, 0.942, 22.97], [1.979, 7.605, 22.495], [4.08, 10.652, 17.142], [8.732, 2.159, 20.408], [8.984, 8.855, 24.076], [5.122, 2.005, 16.751], [3.731, 10.004, 24.497], [1.979, 2.354, 22.487], [5.481, 3.603, 24.071], [10.734, 10.002, 24.5], [10.73, 7.56, 24.453], [1.948, 7.276, 19.972], [10.732, 6.193, 22.979], [2.081, 2.703, 20.356], [1.981, 3.605, 24.073], [7.234, 0.94, 22.969], [3.731, 6.193, 22.978], [2.002, 6.555, 16.625], [7.135, 0.956, 20.752], [3.765, 5.518, 16.161], [8.57, 4.04, 16.717], [7.553, 4.951, 15.218], [5.434, 2.685, 20.364], [6.938, 10.308, 18.861], [7.232, 4.751, 24.499], [7.239, 3.474, 20.3], [5.328, 1.341, 18.81], [9.453, 3.091, 18.773], [3.29, 2.767, 15.799], [10.732, 4.75, 24.501], [5.658, 7.652, 20.444], [3.73, 4.751, 24.501], [9.075, 7.86, 14.41], [1.099, 4.152, 19.459], [3.682, 9.148, 11.85], [7.129, 5.887, 10.016], [9.825, 2.079, 11.889], [5.925, 6.649, 18.754], [8.72, 2.253, 17.243], [1.698, 3.417, 15.238], [0.678, 4.874, 11.928], [4.808, 5.526, 17.794], [2.543, 4.499, 14.209], [8.938, 4.241, 13.988], [9.871, 1.276, 14.264], [8.68, 6.644, 16.071], [10.49, 10.091, 14.321], [3.68, 10.59, 19.138], [3.214, 6.403, 18.355], [7.094, 1.453, 17.12], [4.117, 9.612, 15.505], [4.305, 4.441, 14.804], [7.464, 7.084, 17.482], [2.58, 6.701, 12.02], [6.785, 10.476, 14.025], [7.462, 6.685, 13.968], [2.12, 1.312, 18.848], [7.177, 8.855, 17.454], [11.05, 7.631, 15.301], [0.821, 6.743, 18.218], [5.468, 0.594, 15.122], [0.705, 2.579, 13.953], [2.744, 10.267, 14.677], [9.806, 3.829, 12.47], [5.154, 5.726, 13.852], [0.959, 4.671, 16.526], [1.244, 9.35, 15.526], [0.705, 9.907, 17.125]]}, "run_times": ["melt and quench of 2 cells with the learned potential PET-MAD, 64 runs (180 atoms): 2,387 to 5,662 s each on 4 vCPUs (AMD EPYC, Intel Xeon).", "r²SCAN relaxation, 128 runs (180 atoms): 97 to 650 s each on 16 vCPUs (AMD EPYC, Intel Xeon).", "HSE06 single point, 4 runs (180 atoms): 464 to 600 s each on 16 vCPUs (AMD EPYC)."]}